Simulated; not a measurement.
{"formula": "RuAsP", "space_group": "Pmn2_1", "property": "refractive index and optical absorption", "method": {"name": "r²SCAN by independent particles, moved to HSE06's gap, without excitons, local fields, phonons or spin–orbit coupling", "program": "dft", "known_error": "In our tests on 54 crystals with direct gaps over 1.2 eV, it missed the refractive index measured below the gap by 3% on average, while Abbe numbers were about a quarter too high, and absorption near the edge was often only half the measured."}, "notes": ["The onsets share the error of HSE06's gap. In our tests on 13 compounds of Ru, Rh or Os without moments, to which it gave under 2.3 eV, HSE06's gap was always wider than the measured one, by 0.35 eV on average.", "Coordinates of k are in the reciprocal axes of the conventional cell."], "values": {"refractive_index_at_long_wavelengths": 4.02, "electronic_permittivity": 16.2, "refractive_index_at_589_nm": 5.15, "refractive_index_at_589_nm_by_polarisation": {"along a": 4.62, "along b": 5.24, "along c": 5.56}, "birefringence_at_long_wavelengths": 0.416, "birefringence_at_589_nm": 0.938, "abbe_number": null, "onset_of_direct_absorption_at_1_per_μm_eV": 1.69, "onset_above_band_gap_eV": 0.68, "onset_of_direct_absorption_at_10_per_μm_eV": 2.08, "direct_absorption_at_589_nm_per_μm": 12, "efficiency_of_an_ideal_solar_cell_0.5_μm_thick_by_direct_absorption_percent": 14.5}, "structure": {"cell": {"a": 2.947, "b": 5.284, "c": 6.049}, "sites": [["Ru", "2a", 0, 0.2332, 0], ["As", "2a", 0, 0.4119, 0.3769], ["P", "2a", 0, 0.0772, 0.6367]], "relaxed_in": "r²SCAN", "starting_structure": "a calculated one from the Open Quantum Materials Database"}, "ground_state": {"method": "r²SCAN", "program": "dft", "energy_above_hull_meV_per_atom": 6, "magnetic_order": "none"}, "notes_on_the_results": {"notes": ["Every transition is moved up by 0.63 eV, which makes the least direct gap 1.68 eV, as in HSE06. The band gap in HSE06 is 1.01 eV, and without phonons nothing is absorbed between the two.", "The transition across r²SCAN's least direct gap, at a point near k = (0.25, 0, 0.27), is weak: its Kane energy 2|p|²/m is 0.34 eV, as a mean over polarisations (0.02 along a, 0.00 along b and 0.99 along c). The first transition at that point whose mean Kane energy is 1 eV or more lies 1.60 eV higher.", "Some polarisation reaches 1 per μm at 1.68 eV, and at 1.89 eV all of them do, a spread of 0.21 eV. By axis, it is first reached at 1.89 eV along a, 1.88 eV along b and 1.68 eV along c.", "Up to 9 eV, the mean ε₂, smoothed, has a peak of 28 at 4.6 eV.", "Light of 589 nm lies above the direct gap, so the index there is the real part of a complex one, which we haven't tested and which can change fast with the wavelength. The mean index doesn't rise from 656 nm to 486, where it is 4.80 and 4.67, so it has no Abbe number.", "Sunlight (AM1.5G) offers 47.8 mA/cm² above the band gap of 1.01 eV, of which a film 500 nm thick on a mirror, with no reflection at its front, absorbs 22.6 by direct transitions. With only the radiative loss of a perfect absorber with that gap, a film's efficiency would be 14.5%. With so indirect a gap a real film also absorbs with a phonon's help, as silicon does, and could be far more efficient.", "The remaining notes are on the crystal's structure and ground state.", "At its size, the gap in r²SCAN is typically 20 to 40% too narrow, by our tests, and can be under half the real one."]}, "run_times": {"this_property": ["HSE06 single point with band energies (6 atoms, 225 k-points, bands at 11 k-points): 34 s on 16 vCPUs (AMD EPYC).", "r²SCAN single point with independent-particle optics, 2 runs (6 atoms, 360 k-points): 24 s (1 k-point for the optics, 19 empty bands) and 6.1 min (31 empty bands) on 4 vCPUs (AMD EPYC).", "Together these used 35 vCPU-minutes."]}}